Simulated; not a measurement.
{"formula": "RaCo2(AsO4)2", "space_group": "R-3", "property": "orbital make-up of the electronic states", "method": {"name": "r²SCAN+U (U = 2.3 eV on Co), with Löwdin's projections of the states", "program": "our DFT code", "known_error": "In our tests on eleven compounds of Cr to Ni, VASP's U, which acts on other orbitals than our DFT code's, gave the d states 1 to 9 points more of the valence edge, in one made the lowest empty state another band's, and moved the d states' centre up by up to 0.4 eV and the anion's p down by up to 0.6 in the five where those were compared, while another choice of orbitals often changes a share by 10 to 60% of itself."}, "notes": ["Our DFT code projects the states on free atoms' orbitals, made orthogonal by Löwdin's method, and our own script averages over energy, so counts and shares are approximate.", "A shell's centre is the mean energy of the middle 80% of its filled states, over all its element's atoms, and its marks are the means around their 10% and 90% points. Its count includes its share of the bonds, so a formally empty shell has one too.", "What a shell has below the lowest energy that is counted, as in the 2s bands of N, O and F, is left out, so its count can be short.", "Energies are from the valence-band top, and states are counted down to −12 eV, or −17 for As 4s. A shell may have gaps between its marks, so its centre is a mean and needn't be a level. Weight in a distant band can pull a mark far out, and the centre too.", "The U lowers the filled states of the shell that it acts on and raises the empty ones, so these figures depend on its size.", "The shares of the highest filled and the lowest empty state are means over any states that are degenerate with them. Those within 0.3 eV can differ, since a flatter band nearby can outweigh that state.", "The empty d shell of Ra is projected on for the shares, and not for the counts.", "The d shell of Ra is wide enough to take in part of the neighbours' states, so its weight in the filled states can be too high.", "The values leave out spin–orbit coupling.", "The remaining notes are on the crystal's structure and ground state.", "Nearly all the compounds of Ra from which the hull is built are copies of like elements' compounds, so a missing competing phase is likelier than usual.", "In our tests on oxides, the gap in r²SCAN with a U missed measured ones by 0.5 eV on average, and was about as often too wide as too narrow.", "r²SCAN+U can choose the wrong magnetic order, or give one to a crystal that really has none."], "caution": "Some of these results are doubtful; see the notes after them.", "structure": {"cell": {"a": 5.03, "c": 24.249}, "sites": [["Ra", "3a", 0, 0, 0], ["Co", "6c", 0, 0, 0.1695], ["As", "6c", 0, 0, 0.4281], ["O", "6c", 0, 0, 0.3595], ["O", "18f", 0.0049, 0.3481, 0.2168]], "relaxed_in": "r²SCAN+U (U = 2.3 eV on Co)", "starting_structure": "a guess, made by putting other elements into another crystal's structure, with its cell estimated from like compounds, by learned potentials and a fit to DFT's volumes"}, "values": {"filled_shells": {"Co 3d": {"electrons_per_atom": 7.2, "centre_eV": -2.6, "lower_mark_eV": -5.4, "upper_mark_eV": -0.4}, "As 4s": {"electrons_per_atom": 0.5, "centre_eV": -9.38, "lower_mark_eV": -9.8, "upper_mark_eV": -7.1}, "As 4p": {"electrons_per_atom": 1.2, "centre_eV": -5.58, "lower_mark_eV": -7.0, "upper_mark_eV": -2.9}, "O 2p": {"electrons_per_atom": 5.1, "centre_eV": -3.39, "lower_mark_eV": -6.9, "upper_mark_eV": -1.3}}, "shares_within_0.3_eV_of_the_valence_band_top_percent": {"Co 3d": 75, "O 2p": 24, "the rest": 1}, "shares_within_0.3_eV_of_the_conduction_band_bottom_percent": {"O 2p": 17, "As 4s": 15, "Co 3d": 8, "As 4p": 1, "Ra 6d": 1, "the rest": 59}, "shares_of_the_highest_filled_state_percent": {"Co 3d": 76, "O 2p": 24}, "shares_of_the_lowest_empty_state_percent": {"O 2p": 15, "As 4s": 15, "As 4p": 1, "the rest": 68}, "other_spins_edge_below_the_valence_band_top_eV": 0.27, "other_spins_edge_above_the_conduction_band_bottom_eV": 0.19, "top_and_bottom_have_opposite_spins": true}, "ground_state": {"method": "r²SCAN+U", "program": "our DFT code", "energy_above_hull_meV_per_atom": 0, "magnetic_order": "ferromagnetic", "kind_of_order_is_decided_in_this_method": false}, "notes_on_the_results": {"notes": ["The rest of the states lies in shells that aren't named, such as most elements' outer s, or in no orbital, as between the atoms. At the conduction-band bottom it is so large that the named shells are a poor description. Most metals' empty p shells aren't projected on, so their neighbours' counts and shares take in part of that weight.", "The remaining notes are on the crystal's structure and ground state.", "The magnetic order is undecided, since the lowest states are too close to rank with confidence.", "The gap depends on the order: in r²SCAN+U and on the same k-points, another state, with opposed spins and no net moment, has a gap that is 0.16 eV wider.", "The electrons with a U may settle in several states, and this is the lowest that a search found in this cell."]}, "run_times": {"this_property": ["Our DFT code, r²SCAN+U single point with density of states, 2 runs (13 atoms, 6×6×6 k-mesh, 13×13×13 k-mesh for the density of states, spin-polarised): 51 s to 1.7 min each on 16 vCPUs.", "Of these, the runs added for the analysis of the shells (methods run: r²SCAN+U) used 14 vCPU-minutes.", "Of these, the runs added for the analysis of the band edges (methods run: r²SCAN+U) used 28 vCPU-minutes.", "A calculation may also rest on runs that weren't added for it."]}}